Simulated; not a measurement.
{"material": "rutile TiO₂ with 1 In for Ti and 1 Sb for Ti in 8 formula units, in the lowest arrangement found, stress-free", "wanted": "its permittivity, soft modes and gap, as a capacitor's dielectric", "series": ["rutile TiO₂ with 1 M for Ti and 1 Sb for Ti in 8 formula units, in the lowest arrangement found, stress-free: M changes", "rutile TiO₂ with 1 In for Ti in 8 formula units, made neutral, in the lowest arrangement found, stress-free: what makes it neutral changes", "rutile TiO₂ with 1 In for Ti and 1 M for Ti in 8 formula units, in the lowest arrangement found, stress-free: M changes", "rutile TiO₂ with n times 1 In for Ti and 1 Sb for Ti, in the lowest arrangement found, stress-free: the share changes"], "method": "Plane-wave PAW DFT in VASP 6.6.1 (a patched build, r10), at 0 K and without spin, in a neutral periodic cell, Ti₆InSbO₁₆. It has a cutoff of 600 eV, mostly the GW potentials, a correction for Pulay stress, and 16 k-points, moved a quarter of a step off Γ. The learned potential PET-MAD relaxed all 4 distinct arrangements of the added and missing atoms. It then searched for distortions from 37 shaken starts, and PBEsol relaxed its lowest 3 minima and went on from the lowest. Each functional relaxed the atoms and the lattice itself, and went on downhill wherever a vibration at Γ was unstable, alone or with a strain, whose stiffness was taken from the learned potential. So only distortions with this cell's period were tried. Force constants are by central differences: along all 69 directions in PBEsol, and along the soft and polar ones (12 in r²SCAN+rVV10 and 16 in the LDA) in the others, with PBEsol's between the rest. Optical permittivities and Born charges are by perturbation theory, which VASP doesn't have for meta-GGAs. So each permittivity that is labelled r²SCAN+rVV10 has that functional's structure and forces, but PBEsol's optical part and Born charges on that structure. For fields of 1 MV/cm, the atoms are relaxed at fixed strain under the field's forces on their zero-field Born charges, with the symmetry that the field leaves. Gaps are on a finer mesh through Γ. A hybrid's is for the r²SCAN+rVV10 structure, as PBEsol's gap there plus the hybrid's change from it on a coarse mesh. The dielectric-dependent hybrid is PBE0 with its share of exact exchange set to 1 over PBEsol's mean optical permittivity there.", "definitions": "Permittivities are relative and at fixed strain, for one domain with classical ions at 0 K, and have no part from moving walls, hopping defects or carriers. a, b and c are the conventional axes of the ideal rutile structure, as this cell deforms them. Where it shears them, values along a, b and c are along the three perpendicular directions that lie nearest to them. A mean is a third of the trace. A numerical range is for every force constant being 0.1 eV/Å² stiffer or softer, and a permittivity is given as over a value where a direction that carries a dipole is too flat to resolve. The permittivity between two fields is the change in electric displacement over the change in field, each applied to the relaxed cell. An axis's soft mode is the lowest transverse vibration that gives at least a tenth of the ions' permittivity along it, or else the one that gives most. Where several give about a tenth, a slight change in the forces can change which that is. A negative frequency is an imaginary one. A polar distortion is one that allows a polarisation which the ions on their ideal sites wouldn't, and may be only a dopant's off-centring. Shifts are from the nearest ideal sites, less the anions' mean shift. Their polarisation has no part from the electrons, and includes that of the atoms that move around a dopant or vacancy, which isn't ferroelectricity. Space groups hold within 0.012 Å, and coordinations are Hoppe's effective ones. A cell's framework is the bonds of the cations on Ti's sites, up to 1.3 times each one's mean length. The cell counts as its phase while it keeps most of the ideal framework's bonds, gains few others, and keeps roughly its shape, so it may be tilted, distorted, or rebuilt around a dopant.", "known_errors": ["Against measurements, where the first method is judged by marks that were set beforehand. In these checks alone, a cell with any polar distortion counts as having a 1/ε of 0, since none of the measured crystals is ferroelectric.", "1/ε of rutile, anatase, SnO₂ and GeO₂ at room temperature, in r²SCAN+rVV10, PBEsol and the LDA: 7 values are off by a mean 27%, 31% and 21%, or with signs −23%, −31% and −19% (mark 20%). That misses.", "1/ε of rutile, titanates and BaZrO₃ under 50 K, in r²SCAN+rVV10, PBEsol and the LDA: 6 values are off by a mean 32%, 49% and 31%, or with signs −27%, −49% and −2.7% (mark 20%). That misses.", "1/ε between undoped oxides or their axes, in r²SCAN+rVV10, PBEsol and the LDA: 20 changes are off by 23%, 24% and 26% of their mean size (mark 50%); the sign is right in 20, 20 and 20 of 20 (mark 80%). That passes. Scored again afterwards, with each polar cell's own permittivity: 20 changes are off by 24%, 26% and 26% of their mean size; the sign is right in 20, 19 and 20 of 20.", "1/ε with doping or alloying, in rutile, perovskites and MgO, where Al in rutile has only a sign, in r²SCAN+rVV10, PBEsol and the LDA: 7 changes are off by 132%, 122% and 136% of their mean size (mark 50%); the sign is right in 8, 5 and 7 of 10 (mark 80%). That misses. Scored again afterwards, with each polar cell's own permittivity: 7 changes are off by 62%, 72% and 63% of their mean size; the sign is right in 8, 6 and 7 of 10.", "SrTiO₃'s permittivity between ±1 MV/cm at room temperature, from a fit that is probably extrapolated, and which of two directions in rutile a field lowers more, in r²SCAN+rVV10, PBEsol and the LDA: 1 value is off by 39%, 54% and 17%, or with signs 39%, 54% and 17% (mark 30%); the sign is right in 1, 1 and 1 of 1 (mark 100%). That misses.", "Undoped oxides' soft modes at room temperature, in r²SCAN+rVV10, PBEsol and the LDA: 11 values are off by a mean 17%, 27% and 15%, or with signs −14%, −27% and −9% (mark 15%). That misses.", "Undoped oxides' lattice constants at room temperature, in r²SCAN+rVV10, PBEsol and the LDA: 12 values are off by a mean 0.2%, 0.3% and 1.2%, or with signs −0.2%, −0.3% and −1.2% (mark 0.5%). That passes.", "Undoped oxides' optical permittivity, which for the first method is PBEsol's on its structure, in r²SCAN+rVV10, PBEsol and the LDA: 7 values are off by a mean 15%, 16% and 15%, or with signs 15%, 16% and 15% (mark 10%). That misses.", "Undoped oxides' gaps, mostly optical ones, in HSE06, the dielectric-dependent hybrid, r²SCAN+rVV10, PBEsol and the LDA: 18 values are off by a mean 8%, 6%, 29%, 42% and 40%, or with signs −2.6%, 3.0%, −29%, −42% and −40% (mark 10%); 11 changes are off by 38%, 20%, 38%, 48% and 43% of their mean size (mark 50%); the sign is right in 10, 11, 10, 9 and 10 of 11 (mark 80%). That passes.", "Undoped rutile TiO₂ is much too soft here. Its permittivity in r²SCAN+rVV10 is about 270 along a and 440 along c, against a measured 90 and 167 at room temperature, and 115 and 251 at 4 K (Samara and Peercy). So it probably turns polar too readily with strain or dopants. In PBEsol even the stress-free crystal distorts, by its vibration at (½, ½, ¼), which the real one doesn't.", "A ferroelectric cell's permittivity is that of one frozen domain. So a dopant or strain that makes it more polar can lower it here, and yet raise it at room temperature, by bringing the Curie point nearer. No such permittivity has a check against measurements.", "A finer k-mesh moved a soft mode's force constant by up to 0.1 eV/Å² in rutile, anatase and SrTiO₃, which is about 3% of a permittivity of 100, and 30% of one of 1,000. Equivalent axes can differ by as much. Four cases were repeated whole on finer meshes, which moved their gaps by under 1%.", "In the first 63 repeats in Quantum ESPRESSO, with other potentials, PBEsol's 1/ε differed by a median 3%. Soft crystals differed more: KTaO₃'s permittivity was about 330 here and 2,500 there, and BaO's 109 and 75.", "A doped cell is one arrangement, and not an average over them. So the arrangement, and the cell's shape, can decide the sign of a change, and of a trend with the share.", "The learned potential slightly favours polar forms. Of the first 135 cells that were searched again from another seed, two ended lower, by 1 and 4 meV per formula unit. "], "doubts": ["Some of these results are doubtful; see the notes after them."], "static_permittivity_along_a_b_c": {"r²SCAN+rVV10": [84.6, 84.6, 150], "PBEsol": [81.7, 81.7, 145], "LDA": [81.0, 81.0, 119]}, "mean_static_permittivity": {"r²SCAN+rVV10": 106, "PBEsol": 103, "LDA": 93.8}, "principal_static_permittivities": {"r²SCAN+rVV10": [55.1, 108, 156], "PBEsol": [43.0, 111, 155], "LDA": [70.3, 85.1, 126]}, "optical_permittivity_along_a_b_c": {"PBEsol on the r²SCAN+rVV10 structure": [6.24, 6.24, 7.29], "PBEsol": [6.17, 6.17, 7.22], "LDA": [6.27, 6.27, 7.3]}, "along c (the most polarisable axis in PBEsol)": {"static_permittivity's_numerical_range": {"r²SCAN+rVV10": [141, 162], "PBEsol": [135, 158], "LDA": [114, 126]}, "permittivity_between_fields_of_±1_MV_per_cm": {"r²SCAN+rVV10": 143, "PBEsol": 163, "LDA": 119}, "polarisation_gained_in_each_field_uC_per_cm2": {"r²SCAN+rVV10": [14.93, 10.14], "PBEsol": [19.3, 9.42], "LDA": [12.03, 8.91]}, "energy_stored_in_each_field_J_per_cm3": {"r²SCAN+rVV10": [7.4, 4.6], "PBEsol": [10.16, 4.25], "LDA": [6.17, 4.19]}}, "soft_mode_along_a_b_c_per_cm": {"r²SCAN+rVV10": [85, 85, 80], "PBEsol": [77, 77, 77], "LDA": [78, 78, 98]}, "its_share_of_the_ions'_permittivity": {"r²SCAN+rVV10": [0.29, 0.29, 0.47], "PBEsol": [0.14, 0.14, 0.51], "LDA": [0.17, 0.17, 0.36]}, "the_cell's_lowest_and_highest_optical_vibration_per_cm": {"PBEsol": [77, 788]}, "gap_eV": {"r²SCAN+rVV10": 2.35, "PBEsol": 1.9, "LDA": 1.89, "HSE06": 3.55, "dielectric-dependent hybrid": 3.35}, "dielectric-dependent_hybrid's_share_of_exact_exchange": 0.152, "space_group": {"r²SCAN+rVV10": "Cm, with a polar distortion", "PBEsol": "Cm, with a polar distortion", "LDA": "Cm, with a polar distortion"}, "a_b_c_A": {"r²SCAN+rVV10": [4.639, 4.639, 3.017], "PBEsol": [4.655, 4.655, 3.011], "LDA": [4.61, 4.61, 2.988]}, "angles_deg": {"r²SCAN+rVV10": [90.1, 89.9, 90.2], "PBEsol": [90.1, 89.9, 90.3], "LDA": [90.0, 90.0, 90.1]}, "volume_per_formula_unit_A3": {"r²SCAN+rVV10": 32.48, "PBEsol": 32.62, "LDA": 31.75}, "mean_polar_shift_of_Ti_along_a_b_c_A": {"r²SCAN+rVV10": [-0.042, 0.042, -0.054], "PBEsol": [-0.05, 0.05, -0.071], "LDA": [-0.032, 0.032, -0.055]}, "polarisation_of_the_ions'_shifts_by_formal_charges_uC_per_cm2": {"r²SCAN+rVV10": 12.3, "PBEsol": 15.3, "LDA": 11.4}, "what_explains_them_in_r²SCAN+rVV10": {"by_element": {"Ti": {"mean_bond_A": 1.953, "shortest_bond_A": 1.865, "coordination": 5.7, "largest_shift_A": 0.16, "mean_PBEsol_born_charge_along_a_b_c_e": [5.72, 5.72, 7.11]}, "Sb": {"mean_bond_A": 1.982, "shortest_bond_A": 1.969, "coordination": 6.0, "largest_shift_A": 0.05, "mean_PBEsol_born_charge_along_a_b_c_e": [5.89, 5.89, 5.28]}, "In": {"mean_bond_A": 2.116, "shortest_bond_A": 2.08, "coordination": 6.0, "largest_shift_A": 0.03, "mean_PBEsol_born_charge_along_a_b_c_e": [3.8, 3.8, 3.91]}, "O": {"largest_shift_A": 0.19, "mean_PBEsol_born_charge_along_a_b_c_e": [-2.75, -2.75, -3.24]}}, "framework's_bonds": {"ideal": 48, "lost": 0, "new": 0}, "valence_edge": {"over_the_mean_potential_at_the_oxygen_cores_eV": 122.76, "elements'_shares": {"O": 0.99}}, "conduction_edge": {"over_the_mean_potential_at_the_oxygen_cores_eV": 125.11, "elements'_shares": {"Ti": 0.73, "O": 0.13, "Sb": 0.08, "In": 0.06}}}, "changes": {"from": "rutile TiO₂, stress-free", "1000 over the mean static permittivity": {"r²SCAN+rVV10": 6.3, "PBEsol": 7.6, "LDA": 6.6, "methods_agree_on_the_sign": "yes"}, "the permittivity between fields of ±1 MV/cm along the most polarisable axis": {"r²SCAN+rVV10": -161.0, "PBEsol": -252.0, "LDA": -153.0, "methods_agree_on_the_sign": "yes"}, "the gap, in eV": {"r²SCAN+rVV10": 0.14, "PBEsol": 0.03, "LDA": 0.05, "HSE06": 0.15, "dielectric-dependent hybrid": 0.35, "methods_agree_on_the_sign": "yes"}}, "r²SCAN+rVV10_structure": {"cell_A": [[4.63, 4.629, 0.0], [4.649, -4.649, 0.005], [-4.643, 0.013, -6.037]], "fractional_positions": {"Ti": "0.3763 0.8614 0.7527; 0.1342 0.6213 0.2684; 0.2553 0.2386 0.5107; 0.0046 0.0039 0.0092; 0.7475 0.7533 0.4950; 0.5018 0.5004 0.0036", "Sb": "0.8781 0.3816 0.7563", "In": "0.6213 0.1242 0.2425", "O": "0.3765 0.1835 0.7530; 0.3762 0.5719 0.7524; 0.0532 0.7477 0.4943; 0.4411 0.7477 0.4943; 0.1235 0.3188 0.2470; 0.1250 0.9351 0.2499; 0.1984 0.5056 0.0054; 0.8716 0.0702 0.7432; 0.8719 0.6790 0.7438; 0.5537 0.2616 0.5176; 0.9639 0.2616 0.5176; 0.6244 0.4435 0.2488; 0.2774 0.9864 0.9693; 0.6919 0.9864 0.9693; 0.6251 0.8108 0.2502; 0.8070 0.5056 0.0054"}}, "notes_on_the_results": {"doubts": ["In r²SCAN+rVV10, PBEsol and the LDA the cell is polar, so its permittivity may be a frozen ferroelectric's, and far from that at room temperature."]}, "run_times": ["a search with the learned potential PET-MAD, 3 runs (24 atoms): 97 to 137 s each on 16 vCPUs (AMD EPYC).", "PBEsol relaxation in VASP, 13 runs (24 atoms): 84 to 995 s each on 16 vCPUs (AMD EPYC, Intel Xeon).", "PBEsol forces on displaced atoms in VASP, 14 runs (24 atoms): 803 to 1,791 s each on 16 vCPUs (AMD EPYC, Intel Xeon).", "r²SCAN+rVV10 relaxation in VASP, 3 runs (24 atoms): 427 to 1,238 s each on 16 vCPUs (Intel Xeon).", "PBEsol permittivity and Born charges by perturbation theory in VASP, 3 runs (24 atoms): 1,218 to 2,195 s each on 16 vCPUs (AMD EPYC).", "r²SCAN+rVV10 forces on displaced atoms in VASP, 10 runs (24 atoms): 521 to 1,222 s each on 16 vCPUs (AMD EPYC, Intel Xeon).", "r²SCAN+rVV10 relaxation under constant forces in VASP, 4 runs (24 atoms): 1,850 to 6,995 s each on 16 vCPUs (Intel Xeon).", "r²SCAN+rVV10 levels on a fine mesh in VASP (24 atoms): 752 s on 16 vCPUs (AMD EPYC).", "PBEsol relaxation under constant forces in VASP, 2 runs (24 atoms): 524 to 682 s each on 16 vCPUs (AMD EPYC).", "PBEsol levels on a fine mesh in VASP, 4 runs (24 atoms): 230 to 375 s each on 16 vCPUs (AMD EPYC, Intel Xeon).", "LDA relaxation in VASP, 3 runs (24 atoms): 92 to 491 s each on 16 vCPUs (AMD EPYC).", "LDA forces on displaced atoms in VASP, 6 runs (24 atoms): 428 to 836 s each on 16 vCPUs (AMD EPYC, Intel Xeon).", "LDA permittivity and Born charges by perturbation theory in VASP (24 atoms): 1,609 s on 16 vCPUs (AMD EPYC).", "LDA relaxation under constant forces in VASP, 2 runs (24 atoms): 378 to 397 s each on 16 vCPUs (AMD EPYC).", "LDA levels on a fine mesh in VASP (24 atoms): 292 s on 16 vCPUs (AMD EPYC).", "HSE06 single point in VASP, 3 runs (24 atoms): 722 to 885 s each on 32 vCPUs (AMD EPYC).", "dielectric-dependent hybrid single point in VASP (24 atoms): 971 s on 32 vCPUs (AMD EPYC).", "a search with the learned potential PET-MAD (24 atoms): 130 s on 32 vCPUs (AMD EPYC)."]}